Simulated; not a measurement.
{"formula": "NaF", "space_group": "Fm-3m", "property": "sound speeds, the Debye temperature, and rough estimates of the thermal conductivity", "method": {"name": "Christoffel's equation for sound, starting from the crystal as relaxed in rev-vdW-DF2", "program": "VASP 6.6.1", "run_in": "rev-vdW-DF2", "by_quantity": ["Debye temperature, longitudinal speed of sound, transverse speed of sound: rev-vdW-DF2, from the elastic constants"], "in_general": "The elastic constants, from strained cells in the ground state's own method, give the speeds and the Debye temperature. Cahill's model gives the conductivity of a glass, and Slack's formula a rough one for the crystal, with no scattering calculated and the anharmonicity guessed from Poisson's ratio. In our test on 51 measured crystals, with r²SCAN's elastic constants, Slack's was typically off by a factor of 2.6, either way. The ground state's own program gives the stresses. Our own scripts fit the elastic constants to them, and apply the published formulas."}, "structure": {"cell": {"a": 4.65}, "sites": [["Na", "4a", 0, 0, 0], ["F", "4b", 0.5, 0.5, 0.5]], "relaxed_in": "rev-vdW-DF2", "starting_structure": "a measured one from the Crystallography Open Database"}, "values": {"longitudinal_sound_speed_of_a_polycrystal_in_km/s": 5.75, "shear_sound_speed_of_a_polycrystal_in_km/s": 3.44, "Debye_mean_of_the_sound_speeds_in_km/s": 3.79, "highest_sound_speed_in_any_direction_in_km/s": 6.13, "lowest_sound_speed_in_any_direction_in_km/s": 3.16, "acoustic_impedance_of_a_polycrystal_in_MRayl": 16.0, "Debye_temperature_from_the_elastic_constants_in_K": 485, "least_lattice_thermal_conductivity_at_300_K_by_Cahill's_model_in_W/(m_K)": 1.12, "lattice_thermal_conductivity_at_300_K_by_Slack's_formula_in_W/(m_K)": 20.0}, "notes_on_the_results": {"notes": ["Sound, from the elastic constants by VASP's rev-vdW-DF2: in a polycrystal 5.75 km/s lengthwise and 3.44 in shear, from a bulk modulus of 48.2 GPa, a shear modulus of 32.7 GPa and a density of 2.77 g/cm³. Its acoustic impedance is 16.0 MRayl.", "The three waves' speeds in km/s are 6.13, 3.16 and 3.16 along a. Over all directions they range from 3.16 to 6.13.", "Debye temperature: 485 K, from a mean speed of 3.79 km/s, which is over the single crystal's directions and weights the slowest waves most.", "Cahill's model gives 1.12 W/(m K) at 300 K for the conductivity that its lattice would have as a glass, which is roughly the least that it could have.", "Slack's formula gives 20 W/(m K) at 300 K, for 2 atoms in the primitive cell and a Grüneisen parameter of 1.38, which is only guessed from Poisson's ratio, 0.22. No scattering of phonons was calculated."]}, "run_times": {"this_calculation": ["The learned potential PET-OMat, finite-difference Hessian to precondition DFT's relaxation, 2 runs (2 atoms): 1 s each on 4 vCPUs (AMD EPYC).", "VASP, rev-vdW-DF2 relaxation in a fixed cell for the elastic constants, 2 runs (2 atoms, 9×9×9 k-mesh, 1 step): 15 to 16 s each on 16 vCPUs (AMD EPYC).", "Together these used 8.4 vCPU-minutes."]}}